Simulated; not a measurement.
{"formula": "Pt3Si4", "space_group": "C2/m", "property": "relaxed structure and formation energy", "method": {"name": "r²SCAN", "program": "our DFT code", "known_error": "On alloys and other crystals with few anions or none in our tests, it missed measured formation enthalpies by 0.05 eV per atom and volumes by 1.5% on average. Its competing phases and elements may have used one too. Put on one zero, their energies agreed within 0.13 meV per atom in nine of ten, but about one magnetic run in fifty ended in another state."}, "notes": ["A learned potential took the relaxation's first steps, and DFT finished it. No distortion of lower symmetry was looked for, except any that an order of spins or orbitals brings, so the crystal may be unstable against one.", "The values with spin–orbit coupling rest on a further run, with no atom moved. All the others leave it out. In our tests on six compounds, our DFT code and VASP differed by 0.01 eV per atom on average in the coupling's effect on the formation energy.", "The hull is built from a list of measured and predicted phases of these elements, in the same method. Most of those were relaxed by a learned potential and then loosely by DFT, which in a few left the potential's cell as it was.", "In our tests the cohesive energies of 22 transition metals missed by 0.4 eV per atom on average, and a compound carries its elements' errors in proportion.", "The states at the Fermi level are averaged over about 0.1 eV.", "A label such as Pt1 counts that element's sites, in the structure's order.", "The formation energy is relative to fcc Pt and diamond Si."], "structure": {"cell": {"a": 6.71, "b": 3.838, "c": 8.921, "beta": 103.11}, "sites": [["Pt", "2a", 0, 0, 0], ["Pt", "4i", 0.1215, 0, 0.3087], ["Si", "4i", 0.1839, 0, 0.5875], ["Si", "4i", 0.3812, 0, 0.1399]], "relaxed_in": "r²SCAN", "before_relaxation": {"source": "a calculated one from the Alexandria database", "space_group": "C2/m", "cell": {"a": 6.647, "b": 3.922, "c": 9, "beta": 103.29}, "sites": [["Pt", "2a", 0, 0, 0], ["Pt", "4i", 0.1157, 0, 0.3086], ["Si", "4i", 0.1923, 0, 0.589], ["Si", "4i", 0.387, 0, 0.1407]]}}, "values": {"formation_energy_eV_per_atom": -0.538, "energy_above_hull_meV_per_atom": 53, "cohesive_energy_eV_per_atom": 5.64, "band_gap_eV": 0.0, "states_at_fermi_level_per_eV_per_atom": 0.3, "unenhanced_sommerfeld_coefficient_mJ_per_K2_per_mol_of_atoms": 0.7, "density_g_per_cm3": 10.35, "volume_Å3_per_atom": 15.98, "magnetic_order": "none", "formation_energy_with_spin_orbit_eV_per_atom": -0.527, "band_gap_with_spin_orbit_eV": 0.0, "states_at_fermi_level_with_spin_orbit_per_eV_per_atom": 0.3, "dimensions_of_bonding": 3, "is_polar": false, "nearest_neighbours_Å": {"Pt–Si": 2.39}, "neighbours": {"Pt1": "6 Si (4 at 2.52 and 2 at 2.58 Å) and 2 Pt at 2.69 Å", "Pt2": "7 Si at 2.39 to 2.73 Å and 1 Pt at 2.69 Å", "Si1": "4 Pt (2 at 2.39 and 2 at 2.43 Å) and 3 Si (1 at 2.60 and 2 at 2.75 Å)", "Si2": "6 Pt at 2.52 to 2.73 Å [distorted trigonal prism]"}, "lowest_mixture_of_other_formulas": [{"formula": "PtSi", "space_group": "Pnma", "share_of_atoms": 0.857, "formation_energy_eV_per_atom": -0.69, "structure_is_from": "the Materials Project"}, {"formula": "Si", "share_of_atoms": 0.143}], "energy_above_that_mixture_meV_per_atom": 53}, "notes_on_the_results": {"notes": ["No other structure of this formula was found to lie lower.", "No lower state came from starting with parallel spins."]}, "run_times": {"relaxation_and_ground_state": ["The learned potential PET-MAD, first guess at the structure, which DFT may not use (7 atoms): 15 s on 4 vCPUs (AMD EPYC).", "Our DFT code, r²SCAN single point, 4 runs (7 atoms): from 8 s (288 k-points, light settings) to 14 s (288 k-points, spin-polarised, light settings) on 4 vCPUs, summing to 45 s.", "Our DFT code, r²SCAN relaxation, 2 runs (7 atoms): 14 s (351 k-points, 12 steps) and 19 s (845 k-points, 8 steps) on 16 vCPUs (AMD EPYC).", "Our DFT code, r²SCAN single point with band energies (7 atoms, 400 k-points, bands at 534 k-points): 11 s on 16 vCPUs (AMD EPYC).", "Our DFT code, r²SCAN single point with density of states (7 atoms, 192 k-points, 1,536-point k-mesh for the density of states): 7 s on 16 vCPUs (AMD EPYC).", "Our DFT code, r²SCAN+SOC single point with density of states (7 atoms, 192 k-points, 1,536-point k-mesh for the density of states): 25 s on 16 vCPUs (AMD EPYC).", "Together these used 24 vCPU-minutes."]}}